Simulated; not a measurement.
{"material": "amorphous Sm₀.₉Sr₀.₁O₀.₈₈N₀.₃₈ on GaN", "family": "amorphous insulators on GaN and silicon carbide", "design": {"channel": "GaN", "host": "Sm", "guest": "Sr", "share": 0.1, "nitrogen": 0.3}, "what": "one periodic stack of partly crystallised Sm₀.₉Sr₀.₁O₀.₈₈N₀.₃₈ and GaN(0001), with two interfaces", "formula": "Ga120Sm42Sr5H18N140O47", "method": "Quenched from the melt with the learned potential PET-MAD, and partly relaxed in r²SCAN (our DFT code) with the channel's inner planes held. The barriers use this stack's line-up, HSE06 edges for the channel, and dielectric-dependent PBE0 edges for the vibrating glass. The channel is two mirrored halves, whose backs are capped with hydrogen and face each other across a gap.", "check_against_measurements": {"summary": "Barriers for holes were compared with 18 photoemission values from three groups, mostly of simple oxides on GaN. A change of insulator within one group's values was 0.63 eV off, against 1.03 eV for predicting no change, but among the metal oxides alone it was hardly better than predicting no change. Barriers for electrons failed the same check (1.6 eV off, no better than no change), and oxynitrides, the interface's own dipole and the other properties are unchecked.", "properties": {"barrier for holes": {"bar": "missed, with an error in a change of 0.63 eV, where 0.5 was allowed and predicting no change gives 1.03", "least_change_taken_as_resolved": "0.65 eV"}}, "failed": {"barrier for electrons": "an error in a change of 1.63 eV, against a bar of 0.50 and 1.60 for predicting no change"}}, "known_limit": "Against 12 measured cases on GaN and SiC, ten of this method's conduction edges were within about 0.8 eV, as often high as low. MgO's was about 3 eV too low, and that of an oxide of Al and Ti 1.5 eV too high. So a change in the barrier for electrons between insulators was no better than predicting none. Where our DFT code holds a lanthanide's 4f shell in the core, it uses pslibrary's PAW files with an added f projector. That projector was set by agreement with VASP, so a repeat in VASP isn't wholly independent.", "caveats": ["The learned potential treated Sm as Y. DFT has Sm with its 4f shell in the core, so the edges leave out any 4f levels.", "By our own rule, a cell is partly crystallised if its cations' strongest Bragg peak is over half a perfect crystal's. Glassy ones have 0.15 to 0.4 of it, and some lie between.", "The hybrid's gaps of these glasses can miss those of real films by about 2 eV either way. Silica's is 9.9 eV against a measured 8.9 (Afanas'ev and Stesmans, 2000), and MgO's barriers on GaN are 2.3 eV for holes and 0.1 for electrons, against a measured 1.2 and 2.8 (Supardan and colleagues, 2019)."], "caution": "Some of these results are doubtful; see the notes after them.", "quench_ps": 13.8, "partly_crystallised": true, "strongest_bragg_peak_of_the_cations": 0.823, "barriers_ev": {"electrons": 0.335, "holes": -0.348}, "r2scan_gap_at_one_k_point_ev": 1.274, "largest_force_left_ev_angstrom": 0.39, "structure_from_learned_potential": {"lattice_angstrom": [[9.567, 5.524, 0.0], [-9.567, 5.524, 0.0], [0.0, 0.0, 48.311]], "sites_fractional": [["Ga", 0.9959, 0.496, 0.5797], ["Ga", 0.1711, 0.844, 0.5807], ["Ga", 0.9984, 0.9991, 0.5713], ["Ga", 0.1704, 0.3252, 0.5812], ["Ga", 0.3194, 0.6653, 0.5804], ["Ga", 0.3558, 0.1753, 0.582], ["Ga", 0.5007, 0.5135, 0.584], ["Ga", 0.6795, 0.8362, 0.5829], ["Ga", 0.505, 0.9915, 0.5816], ["Ga", 0.6357, 0.3168, 0.5798], ["Ga", 0.8314, 0.657, 0.5826], ["Ga", 0.835, 0.1757, 0.5806], ["N", 0.1559, 0.6703, 0.5662], ["N", 0.3416, 0.0015, 0.5676], ["N", 0.1753, 0.1609, 0.5678], ["N", 0.3281, 0.5, 0.5686], ["N", 0.5032, 0.8243, 0.5685], ["N", 0.4938, 0.3489, 0.5649], ["N", 0.6729, 0.6698, 0.5684], ["N", 0.8344, 0.0074, 0.5666], ["N", 0.6632, 0.1637, 0.5674], ["N", 0.8205, 0.4858, 0.5685], ["N", 0.996, 0.829, 0.5678], ["N", 0.007, 0.3333, 0.5674], ["Ga", 0.1656, 0.667, 0.5265], ["Ga", 0.3348, 0.0004, 0.5272], ["Ga", 0.171, 0.169, 0.5263], ["Ga", 0.3339, 0.5003, 0.5278], ["Ga", 0.5006, 0.8319, 0.5277], ["Ga", 0.4997, 0.3361, 0.5261], ["Ga", 0.6667, 0.6661, 0.5279], ["Ga", 0.8301, 0.0003, 0.5259], ["Ga", 0.6658, 0.1663, 0.527], ["Ga", 0.8311, 0.4978, 0.5276], ["Ga", 0.9993, 0.8294, 0.5263], ["Ga", 0.0013, 0.3335, 0.527], ["N", 0.0, 0.5, 0.5138], ["N", 0.1667, 0.8333, 0.5138], ["N", 0.0, 0.0, 0.5138], ["N", 0.1667, 0.3333, 0.5138], ["N", 0.3333, 0.6667, 0.5138], ["N", 0.3333, 0.1667, 0.5138], ["N", 0.5, 0.5, 0.5138], ["N", 0.6667, 0.8333, 0.5138], ["N", 0.5, 0.0, 0.5138], ["N", 0.6667, 0.3333, 0.5138], ["N", 0.8333, 0.6667, 0.5138], ["N", 0.8333, 0.1667, 0.5138], ["Ga", 0.0, 0.5, 0.4733], ["Ga", 0.1667, 0.8333, 0.4733], ["Ga", 0.0, 0.0, 0.4733], ["Ga", 0.1667, 0.3333, 0.4733], ["Ga", 0.3333, 0.6667, 0.4733], ["Ga", 0.3333, 0.1667, 0.4733], ["Ga", 0.5, 0.5, 0.4733], ["Ga", 0.6667, 0.8333, 0.4733], ["Ga", 0.5, 0.0, 0.4733], ["Ga", 0.6667, 0.3333, 0.4733], ["Ga", 0.8333, 0.6667, 0.4733], ["Ga", 0.8333, 0.1667, 0.4733], ["N", 0.1667, 0.6667, 0.46], ["N", 0.3333, 1.0, 0.46], ["N", 0.1667, 0.1667, 0.46], ["N", 0.3333, 0.5, 0.46], ["N", 0.5, 0.8333, 0.46], ["N", 0.5, 0.3333, 0.46], ["N", 0.6667, 0.6667, 0.46], ["N", 0.8333, 1.0, 0.46], ["N", 0.6667, 0.1667, 0.46], ["N", 0.8333, 0.5, 0.46], ["N", 0.0, 0.8333, 0.46], ["N", 1.0, 0.3333, 0.46], ["Ga", 0.1667, 0.6667, 0.4195], ["Ga", 0.3333, 1.0, 0.4195], ["Ga", 0.1667, 0.1667, 0.4195], ["Ga", 0.3333, 0.5, 0.4195], ["Ga", 0.5, 0.8333, 0.4195], ["Ga", 0.5, 0.3333, 0.4195], ["Ga", 0.6667, 0.6667, 0.4195], ["Ga", 0.8333, 1.0, 0.4195], ["Ga", 0.6667, 0.1667, 0.4195], ["Ga", 0.8333, 0.5, 0.4195], ["Ga", 0.0, 0.8333, 0.4195], ["Ga", 1.0, 0.3333, 0.4195], ["N", 0.0, 0.5, 0.4062], ["N", 0.1667, 0.8333, 0.4062], ["N", 0.0, 0.0, 0.4062], ["N", 0.1667, 0.3333, 0.4062], ["N", 0.3333, 0.6667, 0.4062], ["N", 0.3333, 0.1667, 0.4062], ["N", 0.5, 0.5, 0.4062], ["N", 0.6667, 0.8333, 0.4062], ["N", 0.5, 0.0, 0.4062], ["N", 0.6667, 0.3333, 0.4062], ["N", 0.8333, 0.6667, 0.4062], ["N", 0.8333, 0.1667, 0.4062], ["Ga", 0.0, 0.5, 0.3657], ["Ga", 0.1667, 0.8333, 0.3657], ["Ga", 0.0, 0.0, 0.3657], ["Ga", 0.1667, 0.3333, 0.3657], ["Ga", 0.3333, 0.6667, 0.3657], ["Ga", 0.3333, 0.1667, 0.3657], ["Ga", 0.5, 0.5, 0.3657], ["Ga", 0.6667, 0.8333, 0.3657], ["Ga", 0.5, 0.0, 0.3657], ["Ga", 0.6667, 0.3333, 0.3657], ["Ga", 0.8333, 0.6667, 0.3657], ["Ga", 0.8333, 0.1667, 0.3657], ["N", 0.1667, 0.6667, 0.3525], ["N", 0.3333, 1.0, 0.3525], ["N", 0.1667, 0.1667, 0.3525], ["N", 0.3333, 0.5, 0.3525], ["N", 0.5, 0.8333, 0.3525], ["N", 0.5, 0.3333, 0.3525], ["N", 0.6667, 0.6667, 0.3525], ["N", 0.8333, 1.0, 0.3525], ["N", 0.6667, 0.1667, 0.3525], ["N", 0.8333, 0.5, 0.3525], ["N", 0.0, 0.8333, 0.3525], ["N", 1.0, 0.3333, 0.3525], ["H", 0.3333, 1.0, 0.3314], ["H", 0.1667, 0.1667, 0.3314], ["H", 0.3333, 0.5, 0.3314], ["H", 0.5, 0.8333, 0.3314], ["H", 0.6667, 0.6667, 0.3314], ["H", 0.6667, 0.1667, 0.3314], ["H", 0.8333, 0.5, 0.3314], ["H", 0.0, 0.8333, 0.3314], ["H", 1.0, 0.3333, 0.3314], ["Ga", 0.005, 0.5176, 0.9961], ["Ga", 0.1675, 0.8325, 0.0077], ["Ga", 0.0011, 0.9952, 0.9983], ["Ga", 0.1458, 0.321, 0.9976], ["Ga", 0.3365, 0.6578, 0.9955], ["Ga", 0.3355, 0.1844, 0.9976], ["Ga", 0.4941, 0.4942, 0.0051], ["Ga", 0.6696, 0.8491, 0.9974], ["Ga", 0.4899, 0.9937, 0.0005], ["Ga", 0.6745, 0.3236, 0.9987], ["Ga", 0.8185, 0.6613, 0.9982], ["Ga", 0.8342, 0.1711, 0.0064], ["N", 0.1759, 0.6685, 0.0134], ["N", 0.3287, 0.009, 0.0134], ["N", 0.1613, 0.1639, 0.0126], ["N", 0.322, 0.4872, 0.0126], ["N", 0.4951, 0.8284, 0.0125], ["N", 0.5104, 0.3352, 0.0139], ["N", 0.659, 0.672, 0.0123], ["N", 0.8412, 0.0035, 0.014], ["N", 0.6587, 0.1548, 0.0155], ["N", 0.8324, 0.5025, 0.0118], ["N", 0.9925, 0.825, 0.0126], ["N", 0.9963, 0.3461, 0.0141], ["Ga", 0.1679, 0.664, 0.054], ["Ga", 0.3349, 0.0034, 0.0543], ["Ga", 0.1662, 0.1666, 0.053], ["Ga", 0.3304, 0.4987, 0.0535], ["Ga", 0.4991, 0.8319, 0.0528], ["Ga", 0.5015, 0.3324, 0.0542], ["Ga", 0.6667, 0.6685, 0.0536], ["Ga", 0.8343, 0.9991, 0.0543], ["Ga", 0.6648, 0.1655, 0.0551], ["Ga", 0.8338, 0.5001, 0.0526], ["Ga", 0.9972, 0.8324, 0.0542], ["Ga", 0.0014, 0.3367, 0.0542], ["N", 0.0, 0.5, 0.067], ["N", 0.1667, 0.8333, 0.067], ["N", 0.0, 0.0, 0.067], ["N", 0.1667, 0.3333, 0.067], ["N", 0.3333, 0.6667, 0.067], ["N", 0.3333, 0.1667, 0.067], ["N", 0.5, 0.5, 0.067], ["N", 0.6667, 0.8333, 0.067], ["N", 0.5, 0.0, 0.067], ["N", 0.6667, 0.3333, 0.067], ["N", 0.8333, 0.6667, 0.067], ["N", 0.8333, 0.1667, 0.067], ["Ga", 0.0, 0.5, 0.1075], ["Ga", 0.1667, 0.8333, 0.1075], ["Ga", 0.0, 0.0, 0.1075], ["Ga", 0.1667, 0.3333, 0.1075], ["Ga", 0.3333, 0.6667, 0.1075], ["Ga", 0.3333, 0.1667, 0.1075], ["Ga", 0.5, 0.5, 0.1075], ["Ga", 0.6667, 0.8333, 0.1075], ["Ga", 0.5, 0.0, 0.1075], ["Ga", 0.6667, 0.3333, 0.1075], ["Ga", 0.8333, 0.6667, 0.1075], ["Ga", 0.8333, 0.1667, 0.1075], ["N", 0.1667, 0.6667, 0.1208], ["N", 0.3333, 1.0, 0.1208], ["N", 0.1667, 0.1667, 0.1208], ["N", 0.3333, 0.5, 0.1208], ["N", 0.5, 0.8333, 0.1208], ["N", 0.5, 0.3333, 0.1208], ["N", 0.6667, 0.6667, 0.1208], ["N", 0.8333, 1.0, 0.1208], ["N", 0.6667, 0.1667, 0.1208], ["N", 0.8333, 0.5, 0.1208], ["N", 0.0, 0.8333, 0.1208], ["N", 1.0, 0.3333, 0.1208], ["Ga", 0.1667, 0.6667, 0.1613], ["Ga", 0.3333, 1.0, 0.1613], ["Ga", 0.1667, 0.1667, 0.1613], ["Ga", 0.3333, 0.5, 0.1613], ["Ga", 0.5, 0.8333, 0.1613], ["Ga", 0.5, 0.3333, 0.1613], ["Ga", 0.6667, 0.6667, 0.1613], ["Ga", 0.8333, 1.0, 0.1613], ["Ga", 0.6667, 0.1667, 0.1613], ["Ga", 0.8333, 0.5, 0.1613], ["Ga", 0.0, 0.8333, 0.1613], ["Ga", 1.0, 0.3333, 0.1613], ["N", 0.0, 0.5, 0.1745], ["N", 0.1667, 0.8333, 0.1745], ["N", 0.0, 0.0, 0.1745], ["N", 0.1667, 0.3333, 0.1745], ["N", 0.3333, 0.6667, 0.1745], ["N", 0.3333, 0.1667, 0.1745], ["N", 0.5, 0.5, 0.1745], ["N", 0.6667, 0.8333, 0.1745], ["N", 0.5, 0.0, 0.1745], ["N", 0.6667, 0.3333, 0.1745], ["N", 0.8333, 0.6667, 0.1745], ["N", 0.8333, 0.1667, 0.1745], ["Ga", 0.0, 0.5, 0.215], ["Ga", 0.1667, 0.8333, 0.215], ["Ga", 0.0, 0.0, 0.215], ["Ga", 0.1667, 0.3333, 0.215], ["Ga", 0.3333, 0.6667, 0.215], ["Ga", 0.3333, 0.1667, 0.215], ["Ga", 0.5, 0.5, 0.215], ["Ga", 0.6667, 0.8333, 0.215], ["Ga", 0.5, 0.0, 0.215], ["Ga", 0.6667, 0.3333, 0.215], ["Ga", 0.8333, 0.6667, 0.215], ["Ga", 0.8333, 0.1667, 0.215], ["N", 0.1667, 0.6667, 0.2283], ["N", 0.3333, 1.0, 0.2283], ["N", 0.1667, 0.1667, 0.2283], ["N", 0.3333, 0.5, 0.2283], ["N", 0.5, 0.8333, 0.2283], ["N", 0.5, 0.3333, 0.2283], ["N", 0.6667, 0.6667, 0.2283], ["N", 0.8333, 1.0, 0.2283], ["N", 0.6667, 0.1667, 0.2283], ["N", 0.8333, 0.5, 0.2283], ["N", 0.0, 0.8333, 0.2283], ["N", 1.0, 0.3333, 0.2283], ["H", 0.3333, 1.0, 0.2494], ["H", 0.1667, 0.1667, 0.2494], ["H", 0.3333, 0.5, 0.2494], ["H", 0.5, 0.8333, 0.2494], ["H", 0.6667, 0.6667, 0.2494], ["H", 0.6667, 0.1667, 0.2494], ["H", 0.8333, 0.5, 0.2494], ["H", 0.0, 0.8333, 0.2494], ["H", 1.0, 0.3333, 0.2494], ["Sr", 0.4757, 0.4946, 0.9296], ["Sm", 0.3613, 0.0004, 0.8772], ["Sm", 0.1055, 0.8268, 0.9397], ["O", 0.8859, 0.1286, 0.7338], ["Sm", 0.8121, 0.8385, 0.9312], ["O", 0.916, 0.3649, 0.9099], ["O", 0.0189, 0.9534, 0.96], ["Sm", 0.5709, 0.6089, 0.7419], ["O", 0.1068, 0.4852, 0.8347], ["O", 0.5892, 0.1176, 0.6714], ["O", 0.5721, 0.0513, 0.9081], ["O", 0.0822, 0.4134, 0.7288], ["Sm", 0.9519, 0.0863, 0.8108], ["O", 0.794, 0.9159, 0.845], ["Sm", 0.886, 0.3815, 0.8208], ["N", 0.6833, 0.6114, 0.7794], ["O", 0.328, 0.7119, 0.73], ["Sm", 0.6052, 0.0665, 0.8203], ["Sm", 0.6779, 0.9436, 0.8781], ["O", 0.9769, 0.7874, 0.6709], ["O", 0.6504, 0.3096, 0.8097], ["O", 0.1935, 0.0222, 0.8585], ["Sm", 0.1011, 0.6043, 0.7566], ["Sm", 0.9177, 0.7059, 0.8007], ["O", 0.6173, 0.9085, 0.7342], ["N", 0.3843, 0.6414, 0.7972], ["Sm", 0.8123, 0.9327, 0.7086], ["Sm", 0.1853, 0.5756, 0.6961], ["O", 0.8488, 0.6438, 0.6207], ["O", 0.6511, 0.9214, 0.7931], ["O", 0.0962, 0.2198, 0.844], ["Sm", 0.1405, 0.4706, 0.9392], ["Sr", 0.0492, 0.0067, 0.6415], ["O", 0.6174, 0.3756, 0.9161], ["O", 0.803, 0.4377, 0.8581], ["N", 0.9654, 0.4777, 0.6752], ["Sm", 0.04, 0.3471, 0.6428], ["O", 0.3819, 0.0289, 0.7156], ["O", 0.904, 0.1407, 0.6724], ["O", 0.5138, 0.3928, 0.7362], ["O", 0.2605, 0.6701, 0.616], ["Sm", 0.8141, 0.4889, 0.941], ["N", 0.0409, 0.5955, 0.9581], ["O", 0.0553, 0.0221, 0.7179], ["O", 0.6501, 0.4663, 0.674], ["N", 0.3614, 0.2589, 0.961], ["O", 0.7575, 0.7151, 0.7174], ["Sm", 0.6729, 0.3998, 0.768], ["Sm", 0.2845, 0.2465, 0.8667], ["O", 0.1663, 0.2709, 0.6193], ["Sm", 0.1105, 0.2247, 0.7393], ["N", 0.148, 0.225, 0.7829], ["Sm", 0.2472, 0.4131, 0.8118], ["Sm", 0.8573, 0.6, 0.6985], ["Sm", 0.7022, 0.6792, 0.6467], ["N", 0.05, 0.2674, 0.9619], ["O", 0.0508, 0.726, 0.84], ["Sm", 0.1621, 0.9192, 0.7035], ["Sm", 0.0746, 0.683, 0.6396], ["O", 0.7692, 0.6443, 0.9603], ["Sm", 0.6199, 0.4374, 0.8393], ["Sm", 0.486, 0.1677, 0.9418], ["N", 0.2625, 0.4743, 0.6659], ["Sm", 0.8808, 0.2867, 0.7041], ["N", 0.7171, 0.2899, 0.7312], ["Sm", 0.4265, 0.8258, 0.7693], ["Sm", 0.6924, 0.2674, 0.8867], ["O", 0.984, 0.482, 0.6176], ["Sm", 0.7075, 0.0168, 0.6452], ["Sm", 0.2468, 0.7183, 0.8253], ["O", 0.0542, 0.6995, 0.7225], ["O", 0.4111, 0.4149, 0.8376], ["Sm", 0.4096, 0.6824, 0.6445], ["N", 0.494, 0.2301, 0.6137], ["N", 0.9583, 0.7593, 0.9055], ["O", 0.2796, 0.1251, 0.6649], ["O", 0.1768, 0.8948, 0.6187], ["N", 0.7152, 0.2801, 0.9626], ["N", 0.5041, 0.5546, 0.6229], ["Sm", 0.9947, 0.2446, 0.8812], ["O", 0.4359, 0.97, 0.9638], ["O", 0.2747, 0.019, 0.9195], ["Sm", 0.4766, 0.8983, 0.7006], ["O", 0.7659, 0.6614, 0.8357], ["O", 0.5029, 0.0528, 0.7806], ["N", 0.2043, 0.7841, 0.7846], ["O", 0.003, 0.9229, 0.8073], ["Sm", 0.3961, 0.0377, 0.6411], ["Sm", 0.6188, 0.73, 0.8122], ["N", 0.6139, 0.8257, 0.6735], ["N", 0.2126, 0.3304, 0.9038], ["Sr", 0.0124, 0.5901, 0.8796], ["O", 0.7611, 0.8714, 0.6191], ["O", 0.8409, 0.197, 0.6183], ["N", 0.8818, 0.0526, 0.9071], ["O", 0.8342, 0.1962, 0.7977], ["O", 0.7769, 0.1707, 0.8567], ["O", 0.2836, 0.7882, 0.6709], ["Sr", 0.2488, 0.0324, 0.7928], ["Sm", 0.5013, 0.8395, 0.9398], ["O", 0.4898, 0.2218, 0.8659], ["Sm", 0.3601, 0.3523, 0.6461], ["Sm", 0.9629, 0.856, 0.8591], ["Sm", 0.7122, 0.1079, 0.759], ["N", 0.3538, 0.6241, 0.957], ["O", 0.5163, 0.9547, 0.6192], ["Sr", 0.7403, 0.3703, 0.6391], ["Sm", 0.5336, 0.2505, 0.7051], ["Sm", 0.1561, 0.1638, 0.9372], ["N", 0.4458, 0.8968, 0.8491], ["Sm", 0.8227, 0.154, 0.9431], ["N", 0.7053, 0.9263, 0.9611], ["O", 0.6065, 0.7647, 0.9089], ["O", 0.9063, 0.5096, 0.7827]]}, "structure_after_r2scan": {"lattice_angstrom": [[9.567, 5.524, 0.0], [-9.567, 5.524, 0.0], [0.0, 0.0, 48.311]], "sites_fractional": [["Ga", 0.9963, 0.4996, 0.5794], ["Ga", 0.173, 0.8474, 0.5805], ["Ga", 0.9998, 0.999, 0.5734], ["Ga", 0.1794, 0.3243, 0.5809], ["Ga", 0.3172, 0.6576, 0.5794], ["Ga", 0.3589, 0.1755, 0.5825], ["Ga", 0.5064, 0.5126, 0.5829], ["Ga", 0.6778, 0.8341, 0.5816], ["Ga", 0.5081, 0.9905, 0.5814], ["Ga", 0.6389, 0.3172, 0.5801], ["Ga", 0.8336, 0.6601, 0.5813], ["Ga", 0.8397, 0.179, 0.5801], ["N", 0.1595, 0.6733, 0.5665], ["N", 0.3455, 0.0027, 0.5676], ["N", 0.1765, 0.1583, 0.5675], ["N", 0.333, 0.4982, 0.5675], ["N", 0.5007, 0.821, 0.5681], ["N", 0.4959, 0.3464, 0.5647], ["N", 0.6757, 0.671, 0.5671], ["N", 0.8369, 0.0084, 0.5668], ["N", 0.6658, 0.1633, 0.5673], ["N", 0.821, 0.487, 0.5679], ["N", 0.9994, 0.8312, 0.5672], ["N", 0.0141, 0.3379, 0.5678], ["Ga", 0.1659, 0.6678, 0.5267], ["Ga", 0.3354, 0.0009, 0.5274], ["Ga", 0.1704, 0.1677, 0.5266], ["Ga", 0.3343, 0.4998, 0.5274], ["Ga", 0.5002, 0.8317, 0.5276], ["Ga", 0.4997, 0.3357, 0.5261], ["Ga", 0.6671, 0.6662, 0.5274], ["Ga", 0.8315, 0.0008, 0.5262], ["Ga", 0.666, 0.1662, 0.5271], ["Ga", 0.8305, 0.4977, 0.5275], ["Ga", 0.9997, 0.8307, 0.5263], ["Ga", 0.0026, 0.3342, 0.5274], ["N", 0.0, 0.5, 0.5138], ["N", 0.1667, 0.8333, 0.5138], ["N", 0.0, 0.0, 0.5138], ["N", 0.1667, 0.3333, 0.5138], ["N", 0.3333, 0.6667, 0.5138], ["N", 0.3333, 0.1667, 0.5138], ["N", 0.5, 0.5, 0.5138], ["N", 0.6667, 0.8333, 0.5138], ["N", 0.5, 0.0, 0.5138], ["N", 0.6667, 0.3333, 0.5138], ["N", 0.8333, 0.6667, 0.5138], ["N", 0.8333, 0.1667, 0.5138], ["Ga", 0.0, 0.5, 0.4733], ["Ga", 0.1667, 0.8333, 0.4733], ["Ga", 0.0, 0.0, 0.4733], ["Ga", 0.1667, 0.3333, 0.4733], ["Ga", 0.3333, 0.6667, 0.4733], ["Ga", 0.3333, 0.1667, 0.4733], ["Ga", 0.5, 0.5, 0.4733], ["Ga", 0.6667, 0.8333, 0.4733], ["Ga", 0.5, 0.0, 0.4733], ["Ga", 0.6667, 0.3333, 0.4733], ["Ga", 0.8333, 0.6667, 0.4733], ["Ga", 0.8333, 0.1667, 0.4733], ["N", 0.1667, 0.6667, 0.46], ["N", 0.3333, 1.0, 0.46], ["N", 0.1667, 0.1667, 0.46], ["N", 0.3333, 0.5, 0.46], ["N", 0.5, 0.8333, 0.46], ["N", 0.5, 0.3333, 0.46], ["N", 0.6667, 0.6667, 0.46], ["N", 0.8333, 1.0, 0.46], ["N", 0.6667, 0.1667, 0.46], ["N", 0.8333, 0.5, 0.46], ["N", 0.0, 0.8333, 0.46], ["N", 1.0, 0.3333, 0.46], ["Ga", 0.1667, 0.6667, 0.4195], ["Ga", 0.3333, 1.0, 0.4195], ["Ga", 0.1667, 0.1667, 0.4195], ["Ga", 0.3333, 0.5, 0.4195], ["Ga", 0.5, 0.8333, 0.4195], ["Ga", 0.5, 0.3333, 0.4195], ["Ga", 0.6667, 0.6667, 0.4195], ["Ga", 0.8333, 1.0, 0.4195], ["Ga", 0.6667, 0.1667, 0.4195], ["Ga", 0.8333, 0.5, 0.4195], ["Ga", 0.0, 0.8333, 0.4195], ["Ga", 1.0, 0.3333, 0.4195], ["N", 0.0, 0.5, 0.4062], ["N", 0.1667, 0.8333, 0.4062], ["N", 0.0, 0.0, 0.4062], ["N", 0.1667, 0.3333, 0.4062], ["N", 0.3333, 0.6667, 0.4062], ["N", 0.3333, 0.1667, 0.4062], ["N", 0.5, 0.5, 0.4062], ["N", 0.6667, 0.8333, 0.4062], ["N", 0.5, 0.0, 0.4062], ["N", 0.6667, 0.3333, 0.4062], ["N", 0.8333, 0.6667, 0.4062], ["N", 0.8333, 0.1667, 0.4062], ["Ga", 0.0, 0.5, 0.3657], ["Ga", 0.1667, 0.8333, 0.3657], ["Ga", 0.0, 0.0, 0.3657], ["Ga", 0.1667, 0.3333, 0.3657], ["Ga", 0.3333, 0.6667, 0.3657], ["Ga", 0.3333, 0.1667, 0.3657], ["Ga", 0.5, 0.5, 0.3657], ["Ga", 0.6667, 0.8333, 0.3657], ["Ga", 0.5, 0.0, 0.3657], ["Ga", 0.6667, 0.3333, 0.3657], ["Ga", 0.8333, 0.6667, 0.3657], ["Ga", 0.8333, 0.1667, 0.3657], ["N", 0.1667, 0.6667, 0.3525], ["N", 0.3333, 1.0, 0.3525], ["N", 0.1667, 0.1667, 0.3525], ["N", 0.3333, 0.5, 0.3525], ["N", 0.5, 0.8333, 0.3525], ["N", 0.5, 0.3333, 0.3525], ["N", 0.6667, 0.6667, 0.3525], ["N", 0.8333, 1.0, 0.3525], ["N", 0.6667, 0.1667, 0.3525], ["N", 0.8333, 0.5, 0.3525], ["N", 0.0, 0.8333, 0.3525], ["N", 1.0, 0.3333, 0.3525], ["H", 0.3333, 1.0, 0.3314], ["H", 0.1667, 0.1667, 0.3314], ["H", 0.3333, 0.5, 0.3314], ["H", 0.5, 0.8333, 0.3314], ["H", 0.6667, 0.6667, 0.3314], ["H", 0.6667, 0.1667, 0.3314], ["H", 0.8333, 0.5, 0.3314], ["H", 0.0, 0.8333, 0.3314], ["H", 1.0, 0.3333, 0.3314], ["Ga", 0.004, 0.515, 0.9981], ["Ga", 0.154, 0.8091, 0.0028], ["Ga", 0.0074, 0.9967, 0.0004], ["Ga", 0.1471, 0.3304, 0.9993], ["Ga", 0.3435, 0.6605, 0.9971], ["Ga", 0.3367, 0.1839, 0.0004], ["Ga", 0.4779, 0.4706, 0.9975], ["Ga", 0.6706, 0.8471, 0.9983], ["Ga", 0.483, 0.9965, 0.0003], ["Ga", 0.6794, 0.3303, 0.9995], ["Ga", 0.8152, 0.6654, 0.9991], ["Ga", 0.8251, 0.1531, 0.0058], ["N", 0.1776, 0.6601, 0.0152], ["N", 0.3157, 0.9982, 0.0123], ["N", 0.1632, 0.1694, 0.0131], ["N", 0.3239, 0.4881, 0.0129], ["N", 0.4977, 0.8357, 0.0124], ["N", 0.5126, 0.3309, 0.0153], ["N", 0.6482, 0.6637, 0.0113], ["N", 0.8433, 0.9963, 0.0154], ["N", 0.6573, 0.1548, 0.0143], ["N", 0.8339, 0.5072, 0.0127], ["N", 0.9922, 0.8236, 0.013], ["N", 0.9846, 0.3355, 0.0142], ["Ga", 0.1687, 0.6651, 0.0546], ["Ga", 0.331, 0.0006, 0.0535], ["Ga", 0.166, 0.1674, 0.0536], ["Ga", 0.3326, 0.4989, 0.053], ["Ga", 0.4993, 0.8329, 0.053], ["Ga", 0.5024, 0.3342, 0.0544], ["Ga", 0.6626, 0.6654, 0.0523], ["Ga", 0.8344, 0.9982, 0.0551], ["Ga", 0.6644, 0.1659, 0.0545], ["Ga", 0.8338, 0.5013, 0.0531], ["Ga", 0.9982, 0.8317, 0.0538], ["Ga", 0.9997, 0.3356, 0.0541], ["N", 0.0, 0.5, 0.067], ["N", 0.1667, 0.8333, 0.067], ["N", 0.0, 0.0, 0.067], ["N", 0.1667, 0.3333, 0.067], ["N", 0.3333, 0.6667, 0.067], ["N", 0.3333, 0.1667, 0.067], ["N", 0.5, 0.5, 0.067], ["N", 0.6667, 0.8333, 0.067], ["N", 0.5, 0.0, 0.067], ["N", 0.6667, 0.3333, 0.067], ["N", 0.8333, 0.6667, 0.067], ["N", 0.8333, 0.1667, 0.067], ["Ga", 0.0, 0.5, 0.1075], ["Ga", 0.1667, 0.8333, 0.1075], ["Ga", 0.0, 0.0, 0.1075], ["Ga", 0.1667, 0.3333, 0.1075], ["Ga", 0.3333, 0.6667, 0.1075], ["Ga", 0.3333, 0.1667, 0.1075], ["Ga", 0.5, 0.5, 0.1075], ["Ga", 0.6667, 0.8333, 0.1075], ["Ga", 0.5, 0.0, 0.1075], ["Ga", 0.6667, 0.3333, 0.1075], ["Ga", 0.8333, 0.6667, 0.1075], ["Ga", 0.8333, 0.1667, 0.1075], ["N", 0.1667, 0.6667, 0.1208], ["N", 0.3333, 1.0, 0.1208], ["N", 0.1667, 0.1667, 0.1208], ["N", 0.3333, 0.5, 0.1208], ["N", 0.5, 0.8333, 0.1208], ["N", 0.5, 0.3333, 0.1208], ["N", 0.6667, 0.6667, 0.1208], ["N", 0.8333, 1.0, 0.1208], ["N", 0.6667, 0.1667, 0.1208], ["N", 0.8333, 0.5, 0.1208], ["N", 0.0, 0.8333, 0.1208], ["N", 1.0, 0.3333, 0.1208], ["Ga", 0.1667, 0.6667, 0.1613], ["Ga", 0.3333, 1.0, 0.1613], ["Ga", 0.1667, 0.1667, 0.1613], ["Ga", 0.3333, 0.5, 0.1613], ["Ga", 0.5, 0.8333, 0.1613], ["Ga", 0.5, 0.3333, 0.1613], ["Ga", 0.6667, 0.6667, 0.1613], ["Ga", 0.8333, 1.0, 0.1613], ["Ga", 0.6667, 0.1667, 0.1613], ["Ga", 0.8333, 0.5, 0.1613], ["Ga", 0.0, 0.8333, 0.1613], ["Ga", 1.0, 0.3333, 0.1613], ["N", 0.0, 0.5, 0.1745], ["N", 0.1667, 0.8333, 0.1745], ["N", 0.0, 0.0, 0.1745], ["N", 0.1667, 0.3333, 0.1745], ["N", 0.3333, 0.6667, 0.1745], ["N", 0.3333, 0.1667, 0.1745], ["N", 0.5, 0.5, 0.1745], ["N", 0.6667, 0.8333, 0.1745], ["N", 0.5, 0.0, 0.1745], ["N", 0.6667, 0.3333, 0.1745], ["N", 0.8333, 0.6667, 0.1745], ["N", 0.8333, 0.1667, 0.1745], ["Ga", 0.0, 0.5, 0.215], ["Ga", 0.1667, 0.8333, 0.215], ["Ga", 0.0, 0.0, 0.215], ["Ga", 0.1667, 0.3333, 0.215], ["Ga", 0.3333, 0.6667, 0.215], ["Ga", 0.3333, 0.1667, 0.215], ["Ga", 0.5, 0.5, 0.215], ["Ga", 0.6667, 0.8333, 0.215], ["Ga", 0.5, 0.0, 0.215], ["Ga", 0.6667, 0.3333, 0.215], ["Ga", 0.8333, 0.6667, 0.215], ["Ga", 0.8333, 0.1667, 0.215], ["N", 0.1667, 0.6667, 0.2283], ["N", 0.3333, 1.0, 0.2283], ["N", 0.1667, 0.1667, 0.2283], ["N", 0.3333, 0.5, 0.2283], ["N", 0.5, 0.8333, 0.2283], ["N", 0.5, 0.3333, 0.2283], ["N", 0.6667, 0.6667, 0.2283], ["N", 0.8333, 1.0, 0.2283], ["N", 0.6667, 0.1667, 0.2283], ["N", 0.8333, 0.5, 0.2283], ["N", 0.0, 0.8333, 0.2283], ["N", 1.0, 0.3333, 0.2283], ["H", 0.3333, 1.0, 0.2494], ["H", 0.1667, 0.1667, 0.2494], ["H", 0.3333, 0.5, 0.2494], ["H", 0.5, 0.8333, 0.2494], ["H", 0.6667, 0.6667, 0.2494], ["H", 0.6667, 0.1667, 0.2494], ["H", 0.8333, 0.5, 0.2494], ["H", 0.0, 0.8333, 0.2494], ["H", 1.0, 0.3333, 0.2494], ["Sr", 0.4987, 0.541, 0.9266], ["Sm", 0.385, 0.0072, 0.8771], ["Sm", 0.1495, 0.8742, 0.941], ["O", 0.9224, 0.1353, 0.735], ["Sm", 0.8419, 0.8723, 0.9315], ["O", 0.9417, 0.4142, 0.9102], ["O", 0.0413, 0.9805, 0.9618], ["Sm", 0.5396, 0.5993, 0.7479], ["O", 0.1278, 0.5045, 0.8397], ["O", 0.6068, 0.1161, 0.6716], ["O", 0.5864, 0.077, 0.9085], ["O", 0.1073, 0.4184, 0.7282], ["Sm", 0.9674, 0.1207, 0.8094], ["O", 0.8168, 0.96, 0.8442], ["Sm", 0.9089, 0.4357, 0.8221], ["N", 0.6329, 0.5739, 0.7872], ["O", 0.355, 0.7179, 0.7304], ["Sm", 0.6288, 0.1157, 0.8208], ["Sm", 0.6998, 0.9787, 0.8788], ["O", 0.9544, 0.7788, 0.6739], ["O", 0.6723, 0.339, 0.8135], ["O", 0.2241, 0.022, 0.8514], ["Sm", 0.1225, 0.6011, 0.7589], ["Sm", 0.9058, 0.7242, 0.7926], ["O", 0.6454, 0.9248, 0.7353], ["N", 0.3819, 0.6663, 0.7952], ["Sm", 0.8327, 0.9146, 0.7135], ["Sm", 0.2061, 0.5873, 0.6954], ["O", 0.8603, 0.6604, 0.6189], ["O", 0.6667, 0.9632, 0.7924], ["O", 0.1202, 0.2232, 0.8458], ["Sm", 0.1653, 0.5109, 0.9391], ["Sr", 0.0784, 0.048, 0.6535], ["O", 0.6221, 0.4119, 0.9152], ["O", 0.8145, 0.488, 0.8603], ["N", 0.9805, 0.4825, 0.6743], ["Sm", 0.0775, 0.3839, 0.6378], ["O", 0.4138, 0.0181, 0.7229], ["O", 0.9477, 0.1606, 0.6681], ["O", 0.4773, 0.3757, 0.7367], ["O", 0.2489, 0.6204, 0.6156], ["Sm", 0.8399, 0.5344, 0.9402], ["N", 0.0632, 0.6442, 0.9638], ["O", 0.085, 0.0267, 0.7165], ["O", 0.6392, 0.4567, 0.6731], ["N", 0.3882, 0.317, 0.9666], ["O", 0.7601, 0.6947, 0.7301], ["Sm", 0.6487, 0.3775, 0.7688], ["Sm", 0.3069, 0.2515, 0.8711], ["O", 0.1904, 0.2747, 0.6189], ["Sm", 0.1591, 0.2437, 0.7379], ["N", 0.1794, 0.2529, 0.7839], ["Sm", 0.2732, 0.4378, 0.8147], ["Sm", 0.8462, 0.5695, 0.7053], ["Sm", 0.727, 0.69, 0.6496], ["N", 0.0704, 0.3105, 0.9626], ["O", 0.0309, 0.7123, 0.8325], ["Sm", 0.19, 0.9067, 0.7079], ["Sm", 0.0593, 0.6915, 0.6416], ["O", 0.7745, 0.6726, 0.9609], ["Sm", 0.634, 0.4886, 0.8361], ["Sm", 0.5041, 0.2141, 0.9426], ["N", 0.2986, 0.4952, 0.6656], ["Sm", 0.9044, 0.2867, 0.7014], ["N", 0.7428, 0.3278, 0.7267], ["Sm", 0.4372, 0.8815, 0.7653], ["Sm", 0.7088, 0.3063, 0.8867], ["O", 0.9747, 0.4949, 0.6167], ["Sm", 0.7337, 0.0275, 0.6448], ["Sm", 0.261, 0.7448, 0.8234], ["O", 0.066, 0.6843, 0.7229], ["O", 0.4224, 0.4464, 0.8468], ["Sm", 0.4378, 0.692, 0.6393], ["N", 0.503, 0.2332, 0.6134], ["N", 0.9899, 0.7854, 0.9081], ["O", 0.3171, 0.1353, 0.672], ["O", 0.1841, 0.9003, 0.6184], ["N", 0.7291, 0.317, 0.9621], ["N", 0.5211, 0.5577, 0.6209], ["Sm", 0.0268, 0.2912, 0.8796], ["O", 0.43, 0.993, 0.9626], ["O", 0.2947, 0.0899, 0.9155], ["Sm", 0.509, 0.8987, 0.6993], ["O", 0.7813, 0.7142, 0.8327], ["O", 0.5372, 0.1238, 0.7781], ["N", 0.2178, 0.8189, 0.7814], ["O", 0.0099, 0.9454, 0.8049], ["Sm", 0.3993, 0.0307, 0.6414], ["Sm", 0.6115, 0.775, 0.8163], ["N", 0.6626, 0.841, 0.6767], ["N", 0.2358, 0.3739, 0.906], ["Sr", 0.0335, 0.6264, 0.8782], ["O", 0.7415, 0.8615, 0.6179], ["O", 0.8501, 0.2137, 0.6172], ["N", 0.9098, 0.0922, 0.9079], ["O", 0.8579, 0.2421, 0.797], ["O", 0.8042, 0.2162, 0.8565], ["O", 0.2892, 0.8125, 0.6719], ["Sr", 0.2555, 0.0618, 0.7974], ["Sm", 0.5225, 0.8725, 0.9415], ["O", 0.5072, 0.2219, 0.8622], ["Sm", 0.3995, 0.3677, 0.6481], ["Sm", 0.9786, 0.8845, 0.8533], ["Sm", 0.748, 0.1388, 0.7574], ["N", 0.3804, 0.6505, 0.9585], ["O", 0.5196, 0.945, 0.6189], ["Sr", 0.745, 0.3626, 0.6395], ["Sm", 0.5253, 0.2419, 0.7045], ["Sm", 0.177, 0.2054, 0.9391], ["N", 0.4785, 0.9069, 0.8477], ["Sm", 0.8433, 0.1941, 0.9434], ["N", 0.7278, 0.9684, 0.9648], ["O", 0.6305, 0.7954, 0.9097], ["O", 0.9093, 0.527, 0.7794]]}, "definitions": "The barrier for holes is the channel's valence edge less the insulator's, and that for electrons is the insulator's conduction edge less the channel's. By our own rule, the glass's valence edge passes over one filled level for every 20 anions, which in oxides usually puts it 0.2 to 0.7 eV under the highest, and with nitrogen can put it further. Its conduction edge passes over up to as many empty levels that are spread over fewer than ten atoms.", "notes_on_the_results": {"caveats": ["Half or more of this design's stacks partly crystallised, so its mean barriers aren't those of a wholly amorphous insulator."]}, "run_times": ["r²SCAN and HSE06 on the channel's crystal in our DFT code (4 atoms): 11 s on 16 vCPUs (Intel Xeon).", "melt, quench and vibrations of the glass with PET-MAD, 6 runs (95 atoms): 736 to 1,253 s each on 4 vCPUs (AMD EPYC, Intel Xeon).", "r²SCAN relaxation of the glass in our DFT code, 6 runs (95 atoms): 220 to 1,102 s each on 16 vCPUs (Intel Xeon).", "levels of the glass in our DFT code, once with HSE06 and twice with dielectric-dependent PBE0, 6 runs (95 atoms): 333 to 635 s each on 16 vCPUs (Intel Xeon).", "melt and quench of the insulator on the channel with PET-MAD, 10 runs (282 atoms): 790 to 1,438 s each on 16 vCPUs (AMD EPYC, Intel Xeon).", "r²SCAN relaxation of the stack in our DFT code, 10 runs (372 atoms): 877 to 1,433 s each on 16 vCPUs (Intel Xeon)."]}